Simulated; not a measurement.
{"series": "Capture at the (-3/-4) level of defects on a site of Hf in polar orthorhombic HfO₂", "what_changes": "the atom that is put in", "about": "These values are gathered from the members' own records, and the series may have further members that aren't given here. A pair of members is compared in the methods that have both. The methods disagree on it if two put it in opposite orders, each by more than any stated margin, and it's otherwise too close to tell if one is within that margin. Signs are counted likewise. A percentage is null where the mean size is within the margin. Agreement between methods doesn't show that they're right.", "quantities": [{"quantity": "the level above the valence band, in eV", "methods_and_checks": ["DFT, in supercells of 120 to 224 sites, with the screened hybrid HSE06, r²SCAN with 1/ε∞ of exact exchange (DD-r²SCAN), the middle-range hybrid HISS and plain r²SCAN. Each has its own band edges and its own curves, along the line between the two charges' minima. A small v is a vacancy. HSE06's levels passed their lab check, missing 55 measured ones, mostly in Si, Ge and GaN, by 0.13 eV on average (10% of the gap), while HISS's and r²SCAN's failed it. HSE06's differences within a host missed by 0.14 eV, nearly their own mean size, its only three in oxides were about 0.4 eV too shallow, and no gate oxide or silicon nitride was checked."], "members": [{"member": "v_Hf", "note": "-3 is never the stable charge. Its own record has further notes.", "HSE06": 1.91, "DD-r²SCAN": 2.38, "HISS": 2.53, "r²SCAN": 1.15}, {"member": "Ta_Hf", "HSE06": 5.54, "DD-r²SCAN": 5.95, "HISS": 6.27, "r²SCAN": 4.7}, {"member": "W_Hf", "HSE06": 5.44, "DD-r²SCAN": 5.98, "HISS": 6.3, "r²SCAN": 4.6}], "agreement": {"margin": 0.03, "all methods": {"on_each_member's_sign": {"agree": 3, "disagree": 0}, "on_each_pair's_order": {"agree": 2, "disagree": 0, "too_close_to_tell": 1}}, "DD-r²SCAN against HSE06": {"on_each_member's_sign": {"agree": 3, "disagree": 0}, "on_each_pair's_order": {"agree": 2, "disagree": 0, "too_close_to_tell": 1}, "mean_difference": 0.473, "mean_absolute_difference_as_percent_of_the_mean_size": 11.0, "mean_absolute_difference_in_changes_between_members_as_percent_of_their_mean_size": 3.6}, "HISS against HSE06": {"on_each_member's_sign": {"agree": 3, "disagree": 0}, "on_each_pair's_order": {"agree": 2, "disagree": 0, "too_close_to_tell": 1}, "mean_difference": 0.737, "mean_absolute_difference_as_percent_of_the_mean_size": 17.1, "mean_absolute_difference_in_changes_between_members_as_percent_of_their_mean_size": 6.6}, "r²SCAN against HSE06": {"on_each_member's_sign": {"agree": 3, "disagree": 0}, "on_each_pair's_order": {"agree": 3, "disagree": 0}, "mean_difference": -0.813, "mean_absolute_difference_as_percent_of_the_mean_size": 18.9, "mean_absolute_difference_in_changes_between_members_as_percent_of_their_mean_size": 2.2}}}, {"quantity": "the mean of the two charges' relaxation energies, in eV", "methods_and_checks": ["DFT, in supercells of 120 to 224 sites, with the screened hybrid HSE06, r²SCAN with 1/ε∞ of exact exchange (DD-r²SCAN), the middle-range hybrid HISS and plain r²SCAN. Each has its own band edges and its own curves, along the line between the two charges' minima. A small v is a vacancy. These missed their lab check: 20 in HSE06, mostly in GaN, were too large by 0.17 eV on average (53% of their mean), as an offset and not a factor, though changes within a host were good to 28%."], "members": [{"member": "v_Hf", "note": "-3 is never the stable charge. Its own record has further notes.", "HSE06": 1.53, "DD-r²SCAN": 1.64, "HISS": 1.74, "r²SCAN": 1.17}, {"member": "Ta_Hf", "note": "r²SCAN's rests on an extended curve.", "HSE06": 1.08, "DD-r²SCAN": 1.14, "HISS": 1.17}, {"member": "W_Hf", "HSE06": 1.09, "DD-r²SCAN": 1.12, "HISS": 1.17, "r²SCAN": 0.99}]}, {"quantity": "the classical barrier to capturing an electron, in eV, where the level is in the gap and the curves give one under 2.5", "methods_and_checks": ["DFT, in supercells of 120 to 224 sites, with the screened hybrid HSE06, r²SCAN with 1/ε∞ of exact exchange (DD-r²SCAN), the middle-range hybrid HISS and plain r²SCAN. Each has its own band edges and its own curves, along the line between the two charges' minima. A small v is a vacancy. These missed their lab check: half of 16 in HSE06 were 0.12 to 2.3 eV where the measured activation energy is under 0.09, so a high one doesn't show that the real capture is slow."], "members": [{"member": "v_Hf", "note": "-3 is never the stable charge. Its own record has further notes."}, {"member": "Ta_Hf", "HSE06": 0.08, "DD-r²SCAN": 0.0, "HISS": 0.04}, {"member": "W_Hf", "HSE06": 0.06, "DD-r²SCAN": 0.01, "HISS": 0.06}]}]}